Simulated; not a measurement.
{"formula": "MnPd6Cu", "space_group": "Fm-3m", "property": "Bader charges", "method": {"name": "r²SCAN, with Bader's analysis of the density", "program": "our DFT code", "known_error": "In our tests on over 100 crystals, our DFT code's and VASP's mean charges of an element differed by 0.01 e in the median, and by about 0.3 e at most, in perchlorates, where our DFT code's match a calculation with all the electrons."}, "notes": ["A Bader charge is not an oxidation state: in a salt it's usually smaller, and in an alloy it also counts how the atoms share the space.", "Our own script averages the atoms' charges, and gives any maximum of the density on a bond between two like atoms of a non-metal or metalloid to those atoms.", "Electrons between the atoms, as in an electride, count as an atom's unless the density has a maximum there.", "The remaining notes are on the crystal's structure and ground state.", "r²SCAN can give a metal moments that are too large, or that the real one lacks, and can choose the wrong order."], "caution": "The crystal's structure or ground state is in some doubt; see the notes after the results.", "values": {"mean_charges_e": {"Mn": 0.99, "Pd": -0.22, "Cu": 0.32}, "mean_basin_volumes_Å3": {"Mn": 10.6, "Pd": 15.7, "Cu": 11.4}}, "structure": {"cell": {"a": 7.748}, "sites": [["Mn", "4a", 0, 0, 0], ["Pd", "24d", 0, 0.25, 0.25], ["Cu", "4b", 0.5, 0.5, 0.5]], "relaxed_in": "r²SCAN", "starting_structure": "a calculated one, made by putting other elements into a structure from the Materials Project or the Crystallography Open Database and relaxing it with the learned potential PET-OMat"}, "ground_state": {"method": "r²SCAN", "program": "our DFT code", "energy_above_hull_meV_per_atom": 26, "magnetic_order": "antiferromagnetic", "kind_of_order_is_decided_in_this_method": false}, "notes_on_the_results": {"notes": ["The remaining notes are on the crystal's structure and ground state.", "Another structure of this formula, one from Alexandria in space group P4/mmm, lies 11 meV per atom below the crystal.", "The magnetic order is undecided, since the lowest states are too close to rank with confidence."]}, "run_times": {"this_property": ["Our DFT code, r²SCAN single point with Bader charges (16 atoms, 512 k-points, spin-polarised): 40 s on 16 vCPUs (AMD EPYC)."]}}